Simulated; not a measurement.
{"formula": "Ti4O3F9", "space_group": "C2", "property": "electronic permittivity and Born charges", "method": {"name": "HSE06 perturbation theory, with the ions held, on the structure from r²SCAN+U (U = 1.4 eV on Ti), in its magnetic order", "program": "dft", "known_error": "In our tests of HSE06 on 15 magnetic insulators, beside four in which it gave no value or didn't finish, the electronic permittivity was typically 6% from the measured one, and no crystal's mean error was much over 10%, except in two compounds of Eu, whose values were 20 and 51% too high."}, "notes": ["The indices and the reflectance, at normal incidence, hold well below the gap and above the vibrations, and the polarisability is by Clausius and Mossotti's relation. A single permittivity is a mean over directions, and the single index and the reflectance follow from the mean electronic permittivity. The principal indices are listed lowest first, and the birefringence is their spread.", "Tensors have x along a and y in the plane of a and b, and a Born tensor is that of the atom at its site's listed position, with a row for each direction of the field. An element's sites are numbered in the structure's order.", "The remaining notes are on the crystal's structure and ground state.", "In our tests on five chlorides and bromides, the gap in r²SCAN with a U was up to 1.5 eV too narrow. We have tested no fluoride, whose gap may be several eV too narrow.", "r²SCAN+U can choose the wrong magnetic order, or give one to a crystal that really has none.", "A U can give moments to a compound with one d electron that really has none, as it does the metal SrVO₃, and VO₂, whose ions really pair."], "caution": "Some of these results are doubtful; see the notes after them.", "structure": {"cell": {"a": 9.182, "b": 5.339, "c": 9.423, "beta": 109.46}, "sites": [["Ti", "4c", 0.1097, 0, 0.8804], ["Ti", "4c", 0.1213, 0.4674, 0.3635], ["O", "2a", 0, 0.924, 0], ["O", "4c", 0.0361, 0.2154, 0.2555], ["F", "2b", 0, 0.4487, 0.5], ["F", "4c", 0.0364, 0.7085, 0.7472], ["F", "4c", 0.2868, 0.7823, 0.998], ["F", "4c", 0.2163, 0.794, 0.4926], ["F", "4c", 0.2519, 1.0655, 0.7492]], "relaxed_in": "r²SCAN+U (U = 1.4 eV on Ti)", "starting_structure": "a guess, made by putting other elements into another crystal's structure, and relaxing or resizing it with learned potentials"}, "values": {"electronic_permittivity": 4.23, "refractive_index": 2.06, "principal_refractive_indices": [1.764, 1.847, 2.483], "birefringence": 0.719, "reflectance_below_the_gap": 0.119, "electronic_polarisability_Å3_per_formula_unit": 27.0, "electronic_permittivity_tensor": [[3.98, 0, -1.11], [0, 3.11, 0], [-1.11, 0, 5.6]], "born_charges_e": [{"site": "Ti1", "mean": 2.01, "tensor": [[1.63, -0.21, 3.38], [-0.43, 4.09, 0.6], [3.83, 0.44, 0.29]]}, {"site": "Ti2", "mean": 5.45, "tensor": [[4.4, 0.34, -1.59], [-0.15, 4.56, -0.7], [0.14, 1.19, 7.39]]}, {"site": "O1", "mean": 2.02, "tensor": [[3.44, 0, -3.67], [0, -0.98, 0], [-6.72, 0, 3.59]]}, {"site": "O2", "mean": -1.77, "tensor": [[-0.6, 0.02, -0.02], [-0.55, -1.87, -0.81], [-1.48, -2.29, -2.83]]}, {"site": "F1", "mean": -2.21, "tensor": [[-2.6, 0, 1.79], [0, -0.55, 0], [3.28, 0, -3.47]]}, {"site": "F2", "mean": -1.34, "tensor": [[-0.72, 0.1, -0.03], [-0.8, -2.3, -1.35], [-0.3, -0.54, -1.01]]}, {"site": "F3", "mean": -1.02, "tensor": [[-1.9, 2.32, -2.14], [0.66, -1.53, 0.71], [0.33, -0.73, 0.36]]}, {"site": "F4", "mean": -1.76, "tensor": [[-0.75, -0.15, 0.04], [-0.46, -1.41, -0.74], [-1.4, -2.06, -3.12]]}, {"site": "F5", "mean": -1.47, "tensor": [[-2.48, 0.18, 1.29], [0.71, -0.79, -0.62], [0.62, 0.14, -1.15]]}]}, "ground_state": {"method": "r²SCAN+U", "program": "dft", "energy_above_hull_meV_per_atom": 16, "magnetic_order": "ferromagnetic", "kind_of_order_is_decided_in_this_method": false}, "notes_on_the_results": {"notes": ["Where the gap without exact exchange is narrow or closed, as it is here, HSE06's electronic permittivity can be far off.", "In HSE06, a Born charge on O is over +5 e in one direction, as in very few of our runs. So the electrons may be near an instability, and these values far off.", "The structure's stability wasn't tested in HSE06. In PBEsol+U a vibration at Γ is imaginary, at 867i cm⁻¹.", "The remaining notes are on the crystal's structure and ground state.", "The crystal's relaxation moved far from the starting structure.", "The magnetic order is undecided, since the lowest states are too close to rank with confidence.", "The gap depends on the order: in r²SCAN+U and on the same k-points, another state, with opposed spins and no net moment, has a gap that is 0.33 eV wider."]}, "run_times": {"this_property": ["HSE06 single point (16 atoms, 32 k-points, spin-polarised): 6.3 min on 16 vCPUs (Intel Xeon).", "HSE06 DFPT permittivity and Born charges with their ground state (16 atoms, 32 k-points, further k-points of its own for the field's response, spin-polarised): 7.9 min on 32 vCPUs (Intel Xeon).", "Together these used 5.9 vCPU-hours."]}}